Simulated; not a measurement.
{"formula": "SrNiPd2In4", "space_group": "R-3m", "property": "electric field gradients and quadrupole couplings", "method": {"name": "r²SCAN", "program": "our DFT code", "known_error": "In our tests on 74 crystals, 83 quadrupole couplings of various elements lay typically 10% from the measured ones, and within 25% four times in five, though small ones can be far off."}, "notes": ["The gradients are for atoms at rest. Vzz is the tensor's principal value of largest size. A coupling is the size of eQVzz/h, for the isotope's tabulated quadrupole moment Q (Stone, IAEA, INDC(NDS)-0833, 2021). A site's number counts its element's sites in the structure's order.", "Spin–orbit coupling is left out, which can move the gradients at and beside In. In our tests it moved some heavy elements' by next to nothing, and Bi's in Bi₂Se₃ by over half.", "The gradient at Pd is what is left of large parts that cancel. In our repeats of gradients over 0.3 × 10²¹ V/m² that passed our other checks, our DFT code's and VASP's sizes differed by over a quarter at 3 of 36 sites of Pd and 12 of 55 of Pt."], "caution": "Some of these results are doubtful; see the notes after them.", "values": {"sites": {"Sr": {"Vzz_1e21_V_per_m2": 1.16, "asymmetry": 0.0, "isotope": "87Sr", "quadrupole_coupling_size_MHz": 8.59, "highest_NQR_line_MHz": 1.43}, "Ni": {"Vzz_1e21_V_per_m2": null}, "Pd": {"Vzz_1e21_V_per_m2": 0.21, "asymmetry": 0.0, "isotope": "105Pd", "quadrupole_coupling_size_MHz": 3.31, "highest_NQR_line_MHz": 0.992}, "In1": {"Vzz_1e21_V_per_m2": 7.77, "asymmetry": 0.0, "Vzz_axis": "along c (towards a neighbouring Pd)", "isotope": "115In", "quadrupole_coupling_size_MHz": 145, "highest_NQR_line_MHz": 24.2}, "In2": {"Vzz_1e21_V_per_m2": -5.18, "asymmetry": 0.0, "Vzz_axis": "along c (towards a neighbouring Ni)", "isotope": "115In", "quadrupole_coupling_size_MHz": 96.7, "highest_NQR_line_MHz": 16.1}}}, "structure": {"cell": {"a": 4.508, "c": 29.676}, "sites": [["Sr", "3a", 0, 0, 0], ["Ni", "3b", 0, 0, 0.5], ["Pd", "6c", 0, 0, 0.2299], ["In", "6c", 0, 0, 0.1359], ["In", "6c", 0, 0, 0.4072]], "relaxed_in": "r²SCAN", "starting_structure": "a calculated one from the Alexandria database"}, "ground_state": {"method": "r²SCAN", "program": "our DFT code", "energy_above_hull_meV_per_atom": 82, "magnetic_order": "none"}, "notes_on_the_results": {"notes": ["In 10²¹ V/m², Vzz comes out as +0.14 (asymmetry 0.00) at Ni. That isn't given as a value, since it changes much with the k-points.", "By Löwdin's projections, In1's p orbital along the axis of Vzz holds 0.66 electrons, and the two across it 0.77 each on average; In2's p orbital along the axis of Vzz holds 0.82 electrons, and the two across it 0.68 each on average. These counts move charge from anions to cations, so they compare only between sites with like neighbours, and to about 0.03 electron. In our tests an imbalance of under 0.2 electron followed the gradient poorly.", "At Sr and Pd, a coarser mesh of k-points may change the gradient by up to a quarter, or by 0.04 × 10²¹ V/m² where it is small."]}, "run_times": {"this_property": ["Our DFT code, r²SCAN single point with electric field gradients, 2 runs (8 atoms): 8 s (1,323 k-points) and 18 s (2,700 k-points) on 16 vCPUs.", "Our DFT code, r²SCAN single point (8 atoms, 578 k-points): 36 s on 4 vCPUs (Intel Xeon).", "Together these used 9.3 vCPU-minutes."]}}